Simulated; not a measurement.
{"property": "adsorption energy", "adsorbate": "AsH3", "adsorbate_name": "arsine", "adsorbate_formula": "H3As", "surface": "bare bixbyite In₂O₃(111)", "series": ["Adsorption of the hydrides of Ge, As, Se and Br on bare bixbyite In₂O₃(111), changing the element", "Adsorption of the hydrides of group 15 on bare bixbyite In₂O₃(111), changing the element", "Adsorption of AsH3 on bare oxides, changing the oxide", "Adsorption of AsH3 on bixbyite In₂O₃(111), changing how the surface is ended"], "definition": "The energy of the slab with one adsorbate, less those of the relaxed clean slab and the free adsorbate, so that a negative one means binding. It has no zero-point, thermal or spin–orbit term.", "method": "Plane-wave PAW DFT, with a dipole correction and Gaussian smearing of 0.01 eV, extrapolated to none. r²SCAN+rVV10 relaxed the slabs at a cutoff of 570 eV with the Γ point. rev-vdW-DF2, RPBE-D3, HSE06-D3 and ωB97M-V are self-consistent single points on those structures, at 510 eV (570 for ωB97M-V). D3 is the dftd3 library's, with zero damping for RPBE and Becke–Johnson damping for HSE06. The free adsorbate is in a box, at Γ. The DFT code's cutoffs are the middle of a smooth edge, and its single points have its search for lower electronic states. The slab's runs have no spin, and that with the adsorbate was tested for a magnetic state.", "slab": "The slab was cut from the bulk crystal, with 3 trilayers, of which the lowest is held. Its back is bare and relaxed. Its cell has 72 O and 48 In, and one adsorbate on one side, which is 0.56 per nm².", "search": "The learned potential PET-MAD with D3 proposed poses from 80 starts and 48 further moves, and a second search proposed other sites for a product. DFT took a few steps in 12 trials, and went on to relax 6. The search was for the whole molecule, and didn't look for its reactions, whose products may lie much lower. Starts were put in contact, so a barrier may lie between the gas and a structure here.", "known_errors": "Against 25 measured energies of small molecules on bare MgO, TiO₂ and ZnO, r²SCAN+rVV10 passed our check. It missed them by 0.12 eV on average (20% of their mean), always binding too strongly, and changes between like cases by 0.08 eV (23%). The other methods' errors in the energies were 9% in rev-vdW-DF2, 17% in RPBE-D3, 24% in HSE06-D3 and 19% in ωB97M-V. None of those adsorbates had As, so this case counts as unchecked. In 76 adsorptions of molecules on silicon and, less often, its oxide and nitride, mostly weak ones, the mean differences from our values corrected to CCSD(T) were 8% (0.05 eV) for r²SCAN+rVV10, 10% for rev-vdW-DF2, 12% for ωB97M-V, 15% for RPBE-D3 and 17% for HSE06-D3. In 70 random cases, two searches that were at least as thorough as this one differed by over 0.05 eV in five (by up to 1.2 eV, or about 50%), and in a sixth only one of them found a minimum with the molecule whole. So a lower structure is missed in a few per cent or more. In 25 cases, 1.3 to 2 times the area moved the energy by 0.02 eV on average (1%), and 0.19 at most. In 27 cases on nine crystalline faces, a slab half as thick again moved it by 0.01 eV on average (1%) and 0.08 at most, but on rutile TiO₂(110) the thickness moved it by up to 0.3 eV (12%).", "doubts": ["Some of these results are doubtful; see the notes after them."], "adsorption_energy_eV": {"r²SCAN+rVV10": -0.61, "rev-vdW-DF2": -0.48, "RPBE-D3": -0.49, "HSE06-D3": -0.68, "ωB97M-V": -0.59}, "agreement": "The 5 functionals agree on the sign. They span 0.20 eV, or 33% of r²SCAN+rVV10's value.", "lower_product_from_another_start": {"about": "So in r²SCAN+rVV10 the whole adsorbate is at best metastable. The barrier to this wasn't calculated and may be high, and other products may lie lower.", "mesh": "This state may have a partly filled band, so it and the clean slab also had single points with a Γ-centred 3×3 mesh. Those raise its energy in r²SCAN+rVV10 by 0.89 eV (36% of the first value), and give the values here. A rise from filling a band belongs to this coverage, and would be smaller for a more dilute adsorbate.", "binding": "It is split into AsH2 (bonded to the surface's O) and H (bonded to the surface's O). Within the adsorbate 1 As–H bond opened.", "energy_from_the_same_zero_eV": {"r²SCAN+rVV10": -1.58, "rev-vdW-DF2": -1.93, "RPBE-D3": -1.62, "HSE06-D3": null, "ωB97M-V": null}, "why_null": {"HSE06-D3": "It was run only on the first mesh, which is too coarse for this state.", "ωB97M-V": "This state may have a partly filled band, which a hybrid with full exchange at long range doesn't suit."}, "the_same_on_the_first_mesh_which_is_too_coarse_eV": {"r²SCAN+rVV10": -2.47, "rev-vdW-DF2": -2.84, "RPBE-D3": -2.51, "HSE06-D3": -2.41, "ωB97M-V": null}}, "log10_of_the_desorption_rate_per_s": {"about": "Only an estimate, which takes the binding energy for the barrier. Its prefactor of 1e15 per second is assumed, and could be off by two or three powers of ten. Each 0.1 eV of error in the energy is about another, and r²SCAN+rVV10 mostly binds too strongly, so the true rate is probably higher, and may lie outside the range. A reaction may come first.", "150 °C": {"r²SCAN+rVV10": 8, "range_over_the_functionals": [7, 9]}, "300 °C": {"r²SCAN+rVV10": 10, "range_over_the_functionals": [9, 11]}}, "in_r²SCAN+rVV10": {"geometry": {"about": "A bond here is a distance within 0.4 Å of the sum of two covalent radii, or 0.3 Å with H.", "binding": "Its As is bonded to 1 In of the surface.", "bonds_to_the_surface": {"adsorbate As (which had bonds to 3 H) to surface In (which had bonds to 5 O)": {"ang": [2.97], "bond_index_ICOBI": [0.29]}}, "height_of_its_lowest_As_over_the_outermost_O_ang": 1.67, "its_most_changed_bonds_free_and_adsorbed_ang": {"As–H": [[1.516, 1.5], [1.516, 1.508], [1.516, 1.516]]}, "angles_free_and_adsorbed_deg": {"at its bonded As": [[91.4, 91.4, 91.5], [95.4, 95.7, 96.0]]}, "largest_move_in_the_slab_but_for_H_ang": {"In": 0.06}, "shortest_distance_to_its_periodic_images_ang": 12.13}, "parts_of_the_energy_eV": {"straining_the_slab": 0.03, "straining_the_adsorbate": 0.03, "joining_the_two_in_those_shapes": -0.67}, "rVV10's_term_within_the_whole_eV": -0.19, "bader_charges_e": {"net_on_the_adsorbate's_atoms": 0.08, "at_its_closest_bonds_before_and_after": {"adsorbate As (which had bonds to 3 H)": [0.75, 0.73], "surface In (which had bonds to 5 O)": [1.89, 1.88]}}, "dipole_of_the_free_adsorbate_debye": 0.24, "shift_of_the_vacuum_level_on_adsorption_eV": -0.29, "vibrations": {"about": "Harmonic and unscaled. The slab is fixed but for atoms bonded to the adsorbate (unless 6.5 or more times as heavy as their partner), so some modes are partly the slab's. The zero-point change is with all of it fixed. The adsorbed list has only modes with over 12% of their kinetic energy on the adsorbate. Modes against the surface are rough, and those under 100 cm⁻¹ aren't listed.", "free_per_cm": [2204, 2204, 2187, 1021, 1020, 929], "adsorbed_per_cm": [2275, 2231, 2183, 1005, 1001, 895, 257, 207, 195, 150, 138], "change_of_zero_point_energy_on_adsorption_eV": 0.05}, "structure": {"about": "In Å, from the slab's nearest atom, with z along the outward normal.", "cell_ang": [[14.324, 0.0, 0.0], [-7.162, 12.405, 0.0], [0.0, 0.0, 25.0]], "adsorbate": ["As -1.00 -1.04 2.60", "H -0.02 -0.64 3.66", "H -2.21 -1.05 3.50", "H -0.73 -2.52 2.70"], "nearest_atoms_of_the_slab": ["In 0.00 0.00 0.00", "O -0.05 -4.35 0.42", "O 1.55 -1.15 0.93", "In -1.77 -3.49 -0.41", "In 1.50 -2.99 -0.19", "O -0.36 -1.91 -0.94", "O -1.99 0.52 -0.71", "O -0.13 2.08 0.57", "O -3.50 -2.32 -0.44", "In -3.96 -0.10 -0.19"]}}, "orbital_levels_from_the_vacuum_eV": {"about": "A thin slab's edges differ from a thick crystal's, and may be those of either face. An empty level within 1.2 eV of the vacuum is left out.", "r²SCAN+rVV10": {"clean_slab_over_the_whole_zone": {"highest_filled": -6.5, "lowest_empty": -5.09}, "free_adsorbate": {"highest_filled": -7.06}, "with_the_adsorbate_on_the_mesh": {"highest_filled": -6.22, "lowest_empty": -4.78, "shares_of_those_on_the_adsorbate": [0.0, 0.01]}}, "HSE06": {"clean_slab_over_the_whole_zone": {"highest_filled": -7.18, "lowest_empty": -4.79}, "free_adsorbate": {"highest_filled": -7.54}, "with_the_adsorbate_on_the_mesh": {"highest_filled": -6.92, "lowest_empty": -4.5, "shares_of_those_on_the_adsorbate": [0.0, 0.01]}}}, "notes_on_the_results": {"doubts": ["In the product from another start the highest filled level lies on the slab, and in HSE06 is 1.9 eV above that of the clean one, when both are counted from the vacuum on the slab's far side. That is close to the clean one's gap on the relaxations' mesh (2.4 eV), given that a transfer of charge also shifts the bands. So electrons have probably gone into the slab's conduction band. That energy may then depend more than usual on the coverage and the functional, and a self-trapped state, which could be lower, wasn't searched for."]}, "runs_below": "They are those on the slab with its adsorbate, and any that ran out of memory. The references' had like inputs, and are left out with their warnings. The first steps were stopped after six on purpose, which the DFT code can call a failure.", "run_times": ["search for poses with the learned potential PET-MAD-S 1.6.0 and D3 (124 atoms): 862 s on 16 vCPUs (Intel Xeon).", "r²SCAN+rVV10 first steps from several poses in the DFT code, 4 runs (124 atoms): 177 to 860 s each on 8 vCPUs (AMD EPYC, Intel Xeon).", "r²SCAN+rVV10 relaxation, 4 runs (124 atoms): 124 to 460 s each on 8 vCPUs (AMD EPYC, Intel Xeon).", "relaxations with a learned potential, and not DFT (124 atoms): 27 s on one shared H100.", "r²SCAN+rVV10 forces at displaced structures, for vibrations, in the DFT code (124 atoms): 1,993 s on 8 vCPUs (Intel Xeon).", "run in the DFT code that needed more memory, 5 runs: 120 to 1,405 s each on 8 vCPUs (AMD EPYC, Intel Xeon).", "r²SCAN+rVV10 single point, 4 runs (124 atoms): 91 to 151 s each on 16 vCPUs (AMD EPYC, Intel Xeon).", "rev-vdW-DF2 and RPBE single points, 2 runs (124 atoms): 64 to 97 s each on 8 vCPUs (AMD EPYC).", "HSE06 single point, 2 runs (124 atoms): 555 to 926 s each on 8 vCPUs (AMD EPYC).", "ωB97M-V single point, 2 runs (124 atoms): 963 to 1,684 s each on 16 vCPUs (Intel Xeon).", "rev-vdW-DF2 single point (124 atoms): 59 s on 16 vCPUs (AMD EPYC).", "RPBE single point (124 atoms): 84 s on 16 vCPUs (AMD EPYC)."]}